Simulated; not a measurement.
{"formula": "Mg2ZnTe3", "space_group": "Cc", "property": "Seebeck coefficient against doping and temperature", "of": {"carriers": "holes"}, "method": {"name": "Boltzmann equation at a constant relaxation time, on r²SCAN's bands with spin–orbit coupling and without rVV10", "program": "The DFT code and BoltzTraP2 26.3.1"}, "notes": ["BoltzTraP2 interpolated the bands from 198 k-points that symmetry leaves distinct, and misses further points near the edges by about 2 meV.", "Each mass is that of one parabolic band with as many holes and the same conductivity or Seebeck coefficient.", "The values without an axis are for grains of all orientations side by side. In so low a symmetry the axes are the conductivity's principal ones, which are found anew at each doping and temperature.", "While one sign of carrier conducts, the coefficient depends on how the relaxation time changes with energy, and not on its length. The second set of values has scattering in proportion to the density of states, which in doped crystals missed measurements by more, nearly always falling short, and sometimes had the wrong sign.", "The highest power factor is sought among the dopings of 10¹⁷ to 10²¹ per cm³ that give the coefficient the carriers' own sign, and leave the Fermi level within 0.5 eV of the gap.", "Doping only moves the Fermi level in the static crystal's bands, which is crude at 10²¹ per cm³. Phonon drag and polarons are left out, and whether the crystal can be so doped or so heated isn't calculated.", "The remaining notes are on the crystal's structure and ground state.", "The gap in r²SCAN+rVV10 is typically 20 to 30% too narrow, by our tests.", "With spin–orbit coupling a gap in r²SCAN+rVV10 is usually too narrow, so it needn't be nearer the real one than the gap without."], "caution": "Some of these results are doubtful; see the notes after them.", "values": {"net_doping_per_cm3": [1e+18, 1e+19, 1e+20, 1e+21], "seebeck_coefficient_microvolt_per_K": {"300 K": [518, 323, 145, 42], "600 K": [614, 417, 226, 79], "900 K": [670, 472, 278, 108]}, "seebeck_coefficient_with_scattering_by_density_of_states_microvolt_per_K": {"300 K": [449, 258, 100, 18], "600 K": [551, 354, 169, 35], "900 K": [606, 408, 216, 55]}, "seebeck_coefficient_by_axis_microvolt_per_K": {"best conducting": {"300 K": [509, 314, 142, 43], "600 K": [611, 413, 224, 80], "900 K": [668, 471, 277, 112]}, "second": {"300 K": [521, 325, 145, 43], "600 K": [614, 417, 226, 81], "900 K": [673, 475, 281, 108]}, "third": {"300 K": [527, 330, 148, 41], "600 K": [619, 421, 229, 75], "900 K": [668, 470, 275, 104]}}, "conductivity_over_relaxation_time_1e18_per_ohm_m_s": {"300 K": [0.036, 0.36, 3.5, 29], "600 K": [0.033, 0.33, 3.3, 28], "900 K": [0.031, 0.31, 3.0, 26]}, "conductivity_over_relaxation_time_by_axis_1e18_per_ohm_m_s": {"best conducting": {"300 K": [0.04, 0.4, 3.7, 31], "600 K": [0.036, 0.36, 3.5, 29], "900 K": [0.033, 0.33, 3.2, 27]}, "second": {"300 K": [0.034, 0.34, 3.4, 29], "600 K": [0.032, 0.32, 3.2, 28], "900 K": [0.03, 0.3, 2.9, 26]}, "third": {"300 K": [0.032, 0.33, 3.3, 28], "600 K": [0.032, 0.32, 3.1, 27], "900 K": [0.03, 0.3, 2.9, 24]}}, "fermi_level_below_the_valence_band_top_eV": {"300 K": [-0.08, -0.02, 0.06, 0.26], "600 K": [-0.23, -0.11, 0.02, 0.25], "900 K": [-0.41, -0.23, -0.04, 0.23]}, "conductivity_mass_in_electron_masses": {"300 K": [0.79, 0.79, 0.81, 0.97], "600 K": [0.84, 0.84, 0.86, 1.0], "900 K": [0.92, 0.92, 0.93, 1.1]}, "seebeck_mass_in_electron_masses": {"300 K": [1.2, 1.2, 1.2, 1.4], "600 K": [1.3, 1.3, 1.3, 1.4], "900 K": [1.3, 1.3, 1.3, 1.3]}, "highest_power_factor_over_relaxation_time_1e10_W_per_m_K2_s": {"300 K": 7.3, "600 K": 20, "900 K": 33}, "doping_at_that_power_factor_per_cm3": {"300 K": 1e+20, "600 K": 4e+20, "900 K": 5e+20}, "seebeck_coefficient_at_that_power_factor_microvolt_per_K": {"300 K": 128, "600 K": 136, "900 K": 151}, "gap_of_these_bands_eV": 2.4}, "structure": {"cell": {"a": 7.737, "b": 13.444, "c": 7.714, "beta": 109.17}, "sites": [["Mg", "4a", 0, 0.0841, 0], ["Mg", "4a", 0.0006, 0.253, 0.5006], ["Zn", "4a", 0.0012, 0.4199, 0.0014], ["Te", "4a", 0.3633, 0.4159, 0.1189], ["Te", "4a", 0.3799, 0.2421, 0.6199], ["Te", "4a", 0.3824, 0.077, 0.1364]], "relaxed_in": "r²SCAN+rVV10", "starting_structure": "a calculated one from the Alexandria database"}, "ground_state": {"method": "r²SCAN+rVV10", "program": "dft", "energy_above_hull_meV_per_atom": 14, "magnetic_order": "none"}, "notes_on_the_results": {"notes": ["The bands have a gap of 2.40 eV, against a gap of 2.65 eV without spin–orbit coupling.", "Within 0.3 eV of their top, the valence bands have maxima at Γ (one valley, shared by 2 bands)."], "on_the_method": {"known_error": "In our only tests with gaps over 1 eV in r²SCAN, on three oxides and TiCoSb, whose gaps reach 2.2 eV, it fell short of all 14 measured coefficients, typically by a third."}}, "run_times": {"this_property": ["r²SCAN single point, 2 runs (12 atoms): 28 s (3×3×3 k-mesh) and 40 s (5×5×5 k-mesh) on 4 vCPUs.", "r²SCAN single point with band energies, 2 runs (12 atoms, 3×3×3 k-mesh): 19 s (bands at 5 k-points) and 2.6 min (bands at 80 k-points) on 4 vCPUs.", "r²SCAN+SOC single point with band energies, 3 runs (12 atoms, 3×3×3 k-mesh): from 41 s (bands at 32 k-points) to 2.2 min (bands at 163 k-points) on 16 vCPUs (AMD EPYC), summing to 3.7 min.", "BoltzTraP2, band interpolation and Boltzmann transport (12 atoms, 22 bands, 198 irreducible k-points): 5 s on 4 vCPUs (AMD EPYC).", "BoltzTraP2, band interpolation and search for valleys (12 atoms, 22 bands, 198 irreducible k-points): 2 s on 4 vCPUs (AMD EPYC).", "Together these used 76 vCPU-minutes."]}}